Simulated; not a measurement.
{"formula": "PtZn2Ga", "space_group": "C2/m", "property": "orbital make-up of the electronic states", "method": {"name": "r²SCAN, with Löwdin's projections of the states", "program": "our DFT code", "known_error": "In our tests on 61 crystals, our DFT code and VASP agreed within 0.05 eV on a centre and 1 point on a share nine times in ten, but another choice of orbitals often changes a share by 10 to 60% of itself, and typically moves a centre by 0.1 eV, or by 0.3 for an early metal's d and 0.7 for a metal's p."}, "notes": ["Our DFT code projects the states on free atoms' orbitals, made orthogonal by Löwdin's method, and our own script averages over energy, so counts and shares are approximate.", "A shell's centre is the mean energy of the middle 80% of its filled states, over all its element's atoms, and its marks are the means around their 10% and 90% points. Its count includes its share of the bonds, so a formally empty shell has one too.", "In our tests against measurement (in arXiv:1505.05245 and arXiv:2007.11150), r²SCAN put the d states of Zn and Cd 1.6 to 3.2 eV too high.", "Energies are from the Fermi level, and states are counted down to −12 eV, or −17 for Zn 3d, Ga 4s and Ga 4p. A shell may have gaps between its marks, so its centre is a mean and needn't be a level. Weight in a distant band can pull a mark far out, and the centre too.", "Densities of states are of both spins, and are converged to about 5%, except beside narrow peaks and in dips. Those at the Fermi level are averaged over about 0.1 eV, so beside a steep edge they take in its tail.", "These states are calculated without spin–orbit coupling, which would split Pt 5d."], "caution": "Some of these results are doubtful; see the notes after them.", "structure": {"cell": {"a": 9.296, "b": 4.24, "c": 7.756, "beta": 125.74}, "sites": [["Pt", "4i", 0.3238, 0, 0.287], ["Zn", "2a", 0, 0, 0], ["Zn", "2c", 0, 0, 0.5], ["Zn", "4i", 0.3527, 0, 0.6394], ["Ga", "4i", 0.3153, 0, 0.9501]], "relaxed_in": "r²SCAN", "starting_structure": "a calculated one from the Alexandria database"}, "values": {"filled_shells": {"Pt 5d": {"electrons_per_atom": 9.2, "centre_eV": -4.08, "lower_mark_eV": -6.4, "upper_mark_eV": -2.4}, "Zn 3d": {"electrons_per_atom": 10.0, "centre_eV": -7.74, "lower_mark_eV": -8.2, "upper_mark_eV": -7.0}, "Ga 4s": {"electrons_per_atom": 1.3, "centre_eV": -7.4, "lower_mark_eV": -10.8, "upper_mark_eV": -2.0}, "Ga 4p": {"electrons_per_atom": 2.8, "centre_eV": -4.47, "lower_mark_eV": -9.0, "upper_mark_eV": -0.8}}, "states_at_the_fermi_level_per_eV_per_atom": 0.23, "mean_states_per_eV_per_atom_in_ranges_from_the_fermi_level": {"−1.5 to 0 eV": 0.27, "−0.3 to 0 eV": 0.23, "0 to 0.3 eV": 0.21, "0 to 1.5 eV": 0.2}, "shares_at_the_fermi_level_percent": {"Ga 4p": 32, "Pt 5d": 20, "Ga 4s": 5, "Zn 3d": 2, "the rest": 41}, "states_at_the_fermi_level_per_eV_per_atom_of_its_element": {"Pt 5d": 0.18, "Zn 3d": 0.008, "Ga 4s": 0.048, "Ga 4p": 0.29}}, "ground_state": {"method": "r²SCAN", "program": "our DFT code", "energy_above_hull_meV_per_atom": 67, "magnetic_order": "none"}, "notes_on_the_results": {"notes": ["Within 1.5 eV of the Fermi level the density of states, per eV and atom and averaged over about 0.1 eV, is highest (0.35) at the upper end of that range. Within 1.5 eV of the Fermi level it is lowest (0.15) at +0.60 eV.", "The rest of the states lies in shells that aren't named, such as most elements' outer s, or in no orbital, as between the atoms. At the Fermi level it is so large that the named shells are a poor description. Most metals' empty p shells aren't projected on, so their neighbours' counts and shares take in part of that weight.", "The remaining notes are on the crystal's structure and ground state.", "Another structure of this formula, one from Alexandria in space group P6_3/mmc, lies 65 meV per atom below the crystal."]}, "run_times": {"this_property": ["Our DFT code, r²SCAN single point with density of states (8 atoms, 10×10×10 k-mesh, 18×18×18 k-mesh for the density of states): 43 s on 16 vCPUs (AMD EPYC)."]}}